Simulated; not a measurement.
{"formula": "Ti3NbO8", "space_group": "C2/m", "property": "band gap and magnetic moments under pressure", "method": {"name": "r²SCAN+U (U = 1.4 eV on Ti), from cells of slightly less and more volume with the shape and atoms relaxed, at 0 K", "program": "dft", "known_error": "In our tests of r²SCAN on nine mostly stiff crystals without moments, the gap's dE/d ln V was on average 1.0 eV from the measured one and its dE/dP 7 meV per GPa, though a soft crystal's error per GPa can be many times that, and those tests say nothing of a magnet's slopes."}, "notes": ["The remaining notes are on the crystal's structure and ground state.", "r²SCAN+U can choose the wrong magnetic order, or give one to a crystal that really has none.", "A U can give moments to a compound with one d electron that really has none, as it does the metal SrVO₃, and VO₂, whose ions really pair."], "structure": {"cell": {"a": 18.656, "b": 6.01, "c": 4.665, "beta": 90.37}, "sites": [["Ti", "4e", 0.25, 0.25, 0], ["Ti", "4g", 0, 0.2426, 0], ["Ti", "4i", 0.1262, 0, 0.5067], ["Nb", "4i", 0.3761, 0, 0.5051], ["O", "4i", 0.0479, 0, 0.1942], ["O", "4i", 0.2009, 0, 0.8111], ["O", "4i", 0.2977, 0, 0.1961], ["O", "4i", 0.4514, 0, 0.8051], ["O", "8j", 0.0744, 0.2593, 0.705], ["O", "8j", 0.1758, 0.2581, 0.2982]], "relaxed_in": "r²SCAN+U (U = 1.4 eV on Ti)", "starting_structure": "a calculated one from the Alexandria database"}, "values": {"gap_slope_with_pressure_meV_per_GPa": -12.4, "gap_slope_with_log_volume_eV": 2.79, "least_direct_gap_slope_with_log_volume_eV": 2.76, "log_moment_slope_with_log_volume": 0.92, "hydrostatic_bulk_modulus_GPa": 224}, "ground_state": {"method": "r²SCAN+U", "program": "dft", "energy_above_hull_meV_per_atom": 6, "band_gap_eV": 0.37, "magnetic_order": "antiferromagnetic"}, "notes_on_the_results": {"notes": ["With 1% less and more volume (steps of 0.01 in ln V), and the shape and atoms relaxed, in the same magnetic order, the pressure changes by +2.30 and −2.19 GPa, which is a bulk modulus of 224 GPa. Each 1% of volume changes a by 0.36%, b by 0.27% and c by 0.36%, and the angles too.", "The r²SCAN+U gap changes by −28 meV when squeezed and by +28 meV when stretched, so dE/d ln V is 2.79 eV and dE/dP is −12.4 meV per GPa.", "The least direct gap changes by −29 meV when squeezed and by +27 meV when stretched, so its dE/d ln V is 2.76 eV and its dE/dP is −12.3 meV per GPa.", "The integral of the spin density's size, which is 0.08 μB per atom, changes by −0.94% when squeezed and by +0.90% when stretched, so d ln m/d ln V is 0.92."]}, "run_times": {"this_property": ["r²SCAN+U relaxation in a fixed cell, 9 runs (48 atoms, 75 k-points, spin-polarised): from 1.9 min (1 step) to 8.8 min (7 steps) on 16 vCPUs (AMD EPYC), summing to 46 min.", "r²SCAN+U single point with band energies, 3 runs (48 atoms, 75 k-points, spin-polarised): from 1.8 min (bands at 54 k-points) to 2.5 min (bands at 81 k-points) on 16 vCPUs (AMD EPYC), summing to 6.2 min.", "Together these used 14 vCPU-hours."]}}